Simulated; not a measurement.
{"formula": "Ca6Bi3P", "space_group": "P2_1/c", "property": "Bader charges", "method": {"name": "r²SCAN+rVV10, with Bader's analysis of the density", "program": "our DFT code", "known_error": "In our tests on over 100 crystals, our DFT code's and VASP's mean charges of an element differed by 0.01 e in the median, and by about 0.3 e at most, in perchlorates, where our DFT code's match a calculation with all the electrons."}, "notes": ["A Bader charge is not an oxidation state: in a salt it's usually smaller, and in an alloy it also counts how the atoms share the space.", "Our own script averages the atoms' charges, and gives any maximum of the density on a bond between two like atoms of a non-metal or metalloid to those atoms.", "The values leave out spin–orbit coupling.", "The remaining notes are on the crystal's structure and ground state.", "Without spin–orbit coupling, the gap in r²SCAN+rVV10 of a compound of Pb, Bi or Po can be far wider than the real one, as it is in PbTe and Bi₂Te₃.", "With spin–orbit coupling a gap in r²SCAN+rVV10 is usually too narrow, so it needn't be nearer the real one than the gap without."], "structure": {"cell": {"a": 7.652, "b": 8.163, "c": 13.199, "beta": 124.89}, "sites": [["Ca", "4e", 0.1391, 0.1793, 0.4401], ["Ca", "4e", 0.2536, 0.7052, 0.4292], ["Ca", "4e", 0.3974, 0.0657, 0.2618], ["Bi", "2a", 0, 0, 0], ["Bi", "4e", 0.2239, 0.0745, 0.7472], ["P", "2d", 0.5, 0, 0.5]], "relaxed_in": "r²SCAN+rVV10", "starting_structure": "a calculated one from the Alexandria database"}, "values": {"mean_charges_e": {"Ca": 1.4, "Bi": -2.08, "P": -2.18}, "mean_basin_volumes_Å3": {"Ca": 16.9, "Bi": 63.9, "P": 44.6}}, "ground_state": {"method": "r²SCAN+rVV10", "program": "our DFT code", "energy_above_hull_meV_per_atom": 63, "magnetic_order": "none"}, "run_times": {"this_property": ["Our DFT code, r²SCAN+rVV10 single point with Bader charges (20 atoms, 60 k-points): 24 s on 16 vCPUs (AMD EPYC)."]}}